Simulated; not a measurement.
{"formula": "Rb2Na2CdP2", "space_group": "R-3m", "property": "electric field gradients and quadrupole couplings", "method": {"name": "r²SCAN+rVV10", "program": "dft", "known_error": "In our tests on 74 crystals, 83 quadrupole couplings of various elements lay typically 10% from the measured ones, and within 25% four times in five, though small ones can be far off."}, "notes": ["The gradients are for atoms at rest. Vzz is the tensor's principal value of largest size. A coupling is the size of eQVzz/h, for the isotope's tabulated quadrupole moment Q (Stone, IAEA, INDC(NDS)-0833, 2021)."], "caution": "The crystal's structure or ground state is in some doubt; see the notes after the results.", "structure": {"cell": {"a": 5.254, "c": 28.908}, "sites": [["Rb", "6c", 0, 0, 0.2044], ["Na", "6c", 0, 0, 0.3913], ["Cd", "3a", 0, 0, 0], ["P", "6c", 0, 0, 0.0824]], "relaxed_in": "r²SCAN+rVV10", "starting_structure": "a calculated one, made by putting other elements into a structure from the Materials Project or the Crystallography Open Database and relaxing it with the learned potential PET-OMat"}, "values": {"sites": {"Rb": {"Vzz_1e21_V_per_m2": 0.39, "asymmetry": 0.0, "isotope": "87Rb", "quadrupole_coupling_size_MHz": 1.26, "highest_NQR_line_MHz": 0.628}, "Na": {"Vzz_1e21_V_per_m2": 1.6, "asymmetry": 0.0, "Vzz_axis": "along c", "isotope": "23Na", "quadrupole_coupling_size_MHz": 4.01, "highest_NQR_line_MHz": 2.01}, "Cd": {"Vzz_1e21_V_per_m2": -32.9, "asymmetry": 0.0}, "P": {"Vzz_1e21_V_per_m2": 3.7, "asymmetry": 0.0}}}, "ground_state": {"method": "r²SCAN+rVV10", "program": "dft", "energy_above_hull_meV_per_atom": 60, "magnetic_order": "none"}, "notes_on_the_results": {"notes": ["The remaining notes are on the crystal's structure and ground state.", "At its size, the gap in r²SCAN+rVV10 is typically 20 to 40% too narrow, by our tests, and can be under half the real one."]}, "run_times": {"this_property": ["r²SCAN+rVV10 single point with electric field gradients (7 atoms, 196 k-points): 19 s on 4 vCPUs (Intel Xeon)."]}}